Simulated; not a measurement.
{"formula": "Ca3Cu2Sn3", "space_group": "Cmcm", "property": "optical response and colour of a metal", "method": {"name": "r²SCAN", "program": "dft", "known_error": "In our tests on 21 metals, its reflectance near 633 nm missed the measured one by 4 percentage points in the median, but by 19 to 28 in copper, TiN and AuAl₂, and in an earlier test by 38 in VN."}, "notes": ["The spectrum is that of independent particles, without local fields or spin–orbit coupling. The free electrons' damping isn't calculated, but taken as 0.1 eV. The transitions between bands are smeared by 0.1 eV, and their lifetimes, which would smooth peaks and dips, are left out.", "A reflectance is a flat surface's at normal incidence, and the colour is that of its mirror reflection in daylight. They and ε are means over polarisations. The film is free-standing and has that mean ε, and the sunlight is AM1.5G. The sphere is far smaller than the wavelength, and a value for a range is a mean over photon energy. The dip is the lowest clear local minimum from 390 to 750 nm, and its place is only rough.", "r²SCAN puts the filled d bands of Cu too high, so any transitions from them begin too low, in a true metal by some tenths of an eV.", "The lowest plasmon is taken as the first energy at which ε₁ rises through zero with an ε₂ under 2, or under 5 if that zero is sharp. The strongest peak of energy loss can lie far higher. Over 8 eV ε₁ often grazes zero, so the plasmon can be many eV wide, and another zero could have counted. Its energy hasn't been tested against measurement."], "values": {"unscreened_plasma_energy_of_free_electrons_eV": 3.45, "least_unscreened_plasma_energy_over_polarisations_eV": 2.79, "polarisation_of_plasmon_and_onset": "along a", "lowest_plasmon_eV": 12.75, "interband_onset_eV": null, "reflectance_percent": {"450 nm": 49, "550 nm": 52, "633 nm": 53, "650 nm": 53}, "permittivity_at_633_nm": {"ε1": 1.8, "ε2": 21}, "dip_in_reflectance": {"wavelength_nm": 410, "reflectance_percent": 45}, "interband_ε2": {"0.5 eV": 22, "0.75 eV": 20, "1 eV": 15, "1.25 eV": 14, "1.5 eV": 18, "2 eV": 20, "3 eV": 10, "5 eV": 5.9}, "colour_CIELAB": {"L*": 78, "a*": -2, "b*": 2, "C*": 3}, "sunlight_absorbed_by_an_opaque_piece_percent": 49, "daylight_through_a_10_nm_film_percent": 24, "width_of_hyperbolic_range_eV": 0.0, "absorption_of_a_small_sphere_in_water_um2_per_um3": {"400 to 700 nm": 17, "700 to 1350 nm": 6.4}, "mean_interband_ε2_from_800_to_2500_nm": 17}, "structure": {"cell": {"a": 4.537, "b": 11.067, "c": 15.338}, "sites": [["Ca", "4c", 0, 0.1332, 0.25], ["Ca", "8f", 0, 0.414, 0.1105], ["Cu", "8f", 0, 0.2906, 0.6006], ["Sn", "4c", 0, 0.836, 0.25], ["Sn", "8f", 0, 0.1256, 0.038]], "relaxed_in": "r²SCAN", "starting_structure": "a calculated one from the Alexandria database"}, "ground_state": {"method": "r²SCAN", "program": "dft", "energy_above_hull_meV_per_atom": 14, "magnetic_order": "none"}, "notes_on_the_results": {"notes": ["The free electrons' plasma energy is 3.45 eV (4.3 along a, 2.8 along b and 3.1 along c). The plasmon is given for light polarised along a, where the crystal conducts best. That polarisation's ε₁ first rises through zero at 1.21 eV, but with an ε₂ of 8.1 that is too damped to count as a plasmon. The lowest zero that is sharp, or has little loss, is the plasmon at 12.75 eV.", "Up to 8 eV, the mean ε₂ of the transitions between bands has a local peak of 22 at 1.8 eV. For light polarised along a, the ε₂ of the transitions between bands is already over 1 at 0.3 eV, the lowest energy that is looked at, so no onset is given. A clear window, in which it stays under 1 just above the plasmon, is looked for only where the plasmon lies under 5 eV.", "At 633 nm, by axis, ε is 5.1 + 17i along a, −0.42 + 25i along b and 0.88 + 21i along c. Depending on the polarisation, it reflects 47% along a, 58% along b and 54% along c, a contrast of 10 points by the unrounded values.", "The absorption of a small sphere of it in water has no strong, clear peak between 0.5 and 5 eV, but rises to 86 μm² per μm³ by 5 eV. The sphere's plasmon needs ε₁ near −3.5 and a small ε₂.", "From 2.69 eV to 3.76 eV, ε₁ is negative for one polarisation and positive for another, and that is the widest of several such stretches. But to count as hyperbolic it has to be larger in size than ε₂ in both, and no such range is 0.05 eV wide. Within that stretch it comes nearest at 2.92 eV, where ε is 2.6 + 11i along a, −4.9 + 12i along b and −0.71 + 7.8i along c."]}, "run_times": {"this_property": ["r²SCAN single point with independent-particle optics (16 atoms, 160 k-points, 40-point k-mesh for the optics, 249 bands, k·p interpolation between the k-points): 66 s on 16 vCPUs (AMD EPYC)."]}}